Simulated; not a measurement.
{"formula": "Ni2In2Ga", "space_group": "Immm", "property": "plasma frequency and Fermi velocity", "method": {"name": "r²SCAN", "program": "The DFT code and BoltzTraP2 26.3.1", "known_error": "In our tests on 28 metals, its plasma frequencies missed the measured ones by 13% in the median and were mostly too high, most of all in the magnets Fe and FeSn, at 1.7 and 2.6 times the measured."}, "notes": ["BoltzTraP2 interpolated the bands from 1024 irreducible k-points. The sums over the Fermi surface are at 300 K, without spin–orbit coupling. The plasma frequency is Drude's, unscreened. All electrons are taken to have one mean free path λ, which isn't calculated. Correlations that make electrons heavier are left out."], "values": {"plasma_frequency_eV": 6.28, "rms_fermi_velocity_1e5_m_per_s": 7.78, "resistivity_times_mean_free_path_1e-16_ohm_m2": 10.8, "lowest_plasma_frequency_eV": 5.31, "highest_plasma_frequency_eV": 7.5, "resistivity_times_mean_free_path_along_best_axis_1e-16_ohm_m2": 8.13, "resistivity_times_mean_free_path_along_worst_axis_1e-16_ohm_m2": 13.7}, "structure": {"cell": {"a": 3.892, "b": 5.166, "c": 7.935}, "sites": [["Ni", "4g", 0, 0.2578, 0], ["In", "4i", 0, 0, 0.3034], ["Ga", "2b", 0, 0.5, 0.5]], "relaxed_in": "r²SCAN", "starting_structure": "a calculated one from the Alexandria database"}, "ground_state": {"method": "r²SCAN", "program": "dft", "energy_above_hull_meV_per_atom": 69, "magnetic_order": "none"}, "notes_on_the_results": {"notes": ["The plasma frequency is 7.50 eV along a, 5.83 along c and 5.31 along b, with a root mean square of 6.28. On their own k-mesh, these sums have 0.40 states per eV and atom at the Fermi level.", "The resistivity times λ is 8.13 × 10⁻¹⁶ Ω m² along a, 12.2 along c and 13.7 along b, with a harmonic mean of 10.8."]}, "run_times": {"this_property": ["r²SCAN single point with band energies, 4 runs (5 atoms, 576 k-points): from 13 s (bands at 152 k-points) to 19 s (bands at 497 k-points) on 4 vCPUs (AMD EPYC), summing to 65 s.", "r²SCAN single point with band energies (5 atoms, 576 k-points, bands at 1,024 k-points): 9 s on 16 vCPUs (AMD EPYC).", "BoltzTraP2, band interpolation and Boltzmann transport, 3 runs (5 atoms, 3 bands): from 7 s (152 irreducible k-points) to 16 s (1,024 irreducible k-points) on 4 vCPUs (AMD EPYC), summing to 30 s.", "Together these used 8.7 vCPU-minutes."]}}